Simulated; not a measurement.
{"formula": "C10H28N32O8", "space_group": "P-1", "property": "Bader charges", "method": {"name": "r²SCAN+rVV10, with Bader's analysis of the density", "program": "our DFT code", "known_error": "In our tests on over 100 crystals, our DFT code's and VASP's mean charges of an element differed by 0.01 e in the median, and by about 0.3 e at most, in perchlorates, where our DFT code's match a calculation with all the electrons."}, "notes": ["Sites are numbered by element in the order of the structure's list, and are given only where an element's atoms differ by 0.05 e or more.", "A Bader charge is not an oxidation state: in a salt it's usually smaller, and in an alloy it also counts how the atoms share the space.", "Our own script averages the atoms' charges, and gives any maximum of the density on a bond between two like atoms of a non-metal or metalloid to those atoms.", "The remaining notes are on the crystal's structure and ground state.", "In a crystal of molecules, the gap in r²SCAN+rVV10 was typically 35 to 45% narrower than by G₀W₀ in our tests."], "structure": {"cell": {"a": 9.159, "b": 9.275, "c": 9.803, "alpha": 110.45, "beta": 95.86, "gamma": 116.54}, "sites": [["C", "2i", 0.0165, 0.4746, 0.0583], ["C", "2i", 0.1392, 0.3995, 0.203], ["C", "2i", 0.2319, 0.9402, 0.1398], ["C", "2i", 0.2977, 0.7515, 0.5335], ["C", "2i", 0.444, 0.9773, 0.0445], ["H", "2i", 0.0387, 0.9898, 0.1169], ["H", "2i", 0.0625, 0.6576, 0.6931], ["H", "2i", 0.0589, 0.9197, 0.2549], ["H", "2i", 0.1692, 0.1946, 0.6251], ["H", "2i", 0.2215, 0.3247, 0.3484], ["H", "2i", 0.2384, 0.0004, 0.8438], ["H", "2i", 0.2421, 0.3856, 0.9205], ["H", "2i", 0.3227, 0.1929, 0.9948], ["H", "2i", 0.338, 0.2043, 0.6777], ["H", "2i", 0.3341, 0.8377, 0.3485], ["H", "2i", 0.3558, 0.3859, 0.2351], ["H", "2i", 0.3476, 0.605, 0.0336], ["H", "2i", 0.3891, 0.4682, 0.7794], ["H", "2i", 0.4114, 0.6245, 0.7387], ["O", "2i", 0.0591, 0.2148, 0.4573], ["O", "2i", 0.1102, 0.8413, 0.4039], ["O", "2i", 0.2481, 0.2185, 0.7158], ["O", "2i", 0.463, 0.5969, 0.8119], ["N", "2i", 0.0044, 0.6116, 0.7676], ["N", "2i", 0.0697, 0.7928, 0.5042], ["N", "2i", 0.082, 0.5657, 0.8575], ["N", "2i", 0.0844, 0.9277, 0.1589], ["N", "2i", 0.157, 0.4587, 0.0937], ["N", "2i", 0.1591, 0.7471, 0.576], ["N", "2i", 0.2367, 0.0581, 0.9528], ["N", "2i", 0.2428, 0.3602, 0.2625], ["N", "2i", 0.2905, 0.4811, 0.0315], ["N", "2i", 0.3032, 0.9969, 0.0395], ["N", "2i", 0.3239, 0.8895, 0.2026], ["N", "2i", 0.3682, 0.7975, 0.4303], ["N", "2i", 0.3905, 0.7027, 0.5998], ["N", "2i", 0.4568, 0.9118, 0.1411], ["N", "2i", 0.4828, 0.278, 0.4628], ["N", "2i", 0.4948, 0.2219, 0.5645]], "relaxed_in": "r²SCAN+rVV10", "starting_structure": "a measured one from the Crystallography Open Database"}, "values": {"mean_charges_e": {"C": 1.42, "H": 0.53, "O": -0.91, "N": -0.68}, "charges_of_unlike_sites_e": {"C1": 1.11, "C2": 1.74, "C3": 1.64, "C4": 1.56, "C5": 1.07, "H1": 0.47, "H2": 0.56, "H3": 0.5, "H4": 0.61, "H5": 0.51, "H6": 0.43, "H7": 0.45, "H8": 0.45, "H9": 0.62, "H10": 0.58, "H11": 0.55, "H12": 0.45, "H13": 0.61, "H14": 0.63, "O1": -0.58, "O2": -0.56, "O3": -1.24, "O4": -1.25, "N1": -0.9, "N2": 0.64, "N3": -0.7, "N4": -1.29, "N5": -0.93, "N6": -0.7, "N7": -0.7, "N8": -1.35, "N9": -0.69, "N10": -0.95, "N11": -0.79, "N12": -0.86, "N13": -0.71, "N14": -0.76, "N15": -0.09, "N16": -0.13}, "mean_basin_volumes_Å3": {"C": 5.5, "H": 2.5, "O": 16.9, "N": 12.6}}, "ground_state": {"method": "r²SCAN+rVV10", "program": "our DFT code", "energy_above_hull_meV_per_atom": 296, "magnetic_order": "none"}, "run_times": {"this_property": ["Our DFT code, r²SCAN+rVV10 single point with Bader charges (78 atoms, 4×4×4 k-mesh): 30 s on 16 vCPUs (AMD EPYC)."]}}